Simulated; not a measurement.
{"formula": "ThOSe", "space_group": "P4/nmm", "property": "point defect", "of": {"defect": "O on Se's site"}, "method": {"name": "HSE06 supercell at one k-point, with the atoms held where r²SCAN left them after a search in PBEsol, and corrected for its size", "program": "VASP 6.6.1, with our DFT code for the band gap and the permittivities, and pydefect 0.10.1 for the correction"}, "notes": ["Charges from +2 to −2 were calculated, in a supercell of 48 atoms whose images lie 10.7 Å apart. There, at one mean-value k-point, away from Γ, VASP relaxed 15 defect structures with PBEsol, and then, with r²SCAN, the best at each charge that the defect held. A relaxation stops, often at its first step in the second functional, once it is predicted to gain under 4 meV more in the first or 8 meV in the second, and that gain is counted. One that runs out of steps may have up to 50 meV left. The size correction (after Kumagai and Oba) uses a static permittivity of 22 to 26 by axis.", "An electron that might trap itself beside it wasn't sought. Only the nearest neighbours are listed, so longer bonds may be left out.", "The remaining notes are on the crystal's structure and ground state.", "The gap in r²SCAN is typically 20 to 30% too narrow, by our tests.", "With spin–orbit coupling a gap in r²SCAN is usually too narrow, so it needn't be nearer the real one than the gap without."], "caution": "Some of these results are doubtful; see the notes after them.", "structure": {"origin_choice": 2, "cell": {"a": 4.038, "c": 7.071}, "sites": [["Th", "2c", 0.25, 0.25, 0.1876], ["O", "2a", 0.75, 0.25, 0], ["Se", "2c", 0.25, 0.25, 0.6384]], "relaxed_in": "r²SCAN", "starting_structure": "a measured one from the Crystallography Open Database"}, "values": {"host_band_gap_eV": 1.61, "stable_charges": [0], "transition_levels": []}, "ground_state": {"method": "r²SCAN", "program": "our DFT code", "energy_above_hull_meV_per_atom": 0, "magnetic_order": "none"}, "notes_on_the_results": {"notes": ["VASP then ran HSE06 on one of the defect's structures and on the perfect cell, with the atoms held. Those are the states that were stable in r²SCAN or might become so, and the hybrid hasn't tested any other charge. The valence-band top is the perfect cell's highest level, moved by r²SCAN's step from its k-point to the true top, and the gap of 1.6 eV is HSE06's by our DFT code. These values leave out spin–orbit coupling, which narrows the ground state's gap by 0.20 eV.", "The defect is neutral at every Fermi level, with no level found in the gap. No positive state was found to be stable in the gap. No negative state was found to be stable in the gap.", "Counting from the valence-band top, the study from r²SCAN's energies, in the same gap, has no level in the gap.", "At a charge of 0, it has 2 Th at 2.27 Å, 4 O at 2.56 to 3.36 Å and 2 Se at 3.42 Å, where Se had 5 Th at 3.11 to 3.19 Å, 4 O at 3.26 Å and 4 Se at 3.46 Å (of which 3 Th are now 3.56 to 3.90 Å away and 2 Se are now 4.11 Å away), and lies 0.9 Å off the site.", "Much of the conduction-band bottom lies on Th, whose 5f levels r²SCAN misplaces, so the defect's levels are less sure than usual."], "on_the_method": {"known_error": "This sort of defect wasn't checked systematically, but donors' levels deeper than 0.1 eV were 0.3 eV from measured ones on average, and anion vacancies' 0.5 eV."}}, "run_times": {"this_property": ["Our DFT code, r²SCAN single point (6 atoms, 72 k-points): 6 s on 4 vCPUs (AMD EPYC).", "Our DFT code, HSE06 single point (6 atoms, 128 k-points): 35 s on 16 vCPUs (AMD EPYC).", "Our DFT code, r²SCAN single point with band energies (6 atoms, 144 k-points, bands at 4 k-points): 7 s on 4 vCPUs (AMD EPYC).", "Our DFT code, r²SCAN DFPT Γ-point phonons, permittivity and Born charges with their ground state (6 atoms, 192 k-points, further k-points of its own for the field's response): 34 s on 16 vCPUs (AMD EPYC).", "pydefect, finite-size charge corrections, 12 runs: 2 to 3 s each on 4 vCPUs (AMD EPYC), summing to 28 s.", "Its runs, timed or not, include those on the perfect crystal, and the semilocal search for the defect's structures."]}}